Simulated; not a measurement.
{"formula": "Mg6RhIn2", "space_group": "P-62m", "property": "optical response and colour of a metal", "method": {"name": "r²SCAN", "program": "dft", "known_error": "In our tests on 21 metals, its reflectance near 633 nm missed the measured one by 4 percentage points in the median, but by 19 to 28 in copper, TiN and AuAl₂, and in an earlier test by 38 in VN."}, "notes": ["The spectrum is that of independent particles, without local fields or spin–orbit coupling. The free electrons' damping isn't calculated, but taken as 0.1 eV. The transitions between bands are smeared by 0.1 eV, and their lifetimes, which would smooth peaks and dips, are left out.", "A reflectance is a flat surface's at normal incidence, and the colour is that of its mirror reflection in daylight. They and ε are means over polarisations. The film is free-standing and has that mean ε, and the sunlight is AM1.5G. The sphere is far smaller than the wavelength, and a value for a range is a mean over photon energy. The dip is the lowest clear local minimum from 390 to 750 nm, and its place is only rough.", "The lowest plasmon is taken as the first energy at which ε₁ rises through zero with an ε₂ under 2, or under 5 if that zero is sharp. The strongest peak of energy loss can lie far higher. Over 8 eV ε₁ often grazes zero, so the plasmon can be many eV wide, and another zero could have counted. Its energy hasn't been tested against measurement."], "structure": {"cell": {"a": 8.137, "c": 3.243}, "sites": [["Mg", "3f", 0.3572, 0, 0], ["Mg", "3g", 0.7416, 0, 0.5], ["Rh", "1a", 0, 0, 0], ["In", "2d", "1/3", "2/3", 0.5]], "relaxed_in": "r²SCAN", "starting_structure": "a calculated one from the Alexandria database"}, "values": {"unscreened_plasma_energy_of_free_electrons_eV": 5.08, "least_unscreened_plasma_energy_over_polarisations_eV": 4.9, "polarisation_of_plasmon_and_onset": "none, as they are those of the mean ε", "lowest_plasmon_eV": 11.66, "interband_onset_eV": null, "reflectance_percent": {"450 nm": 69, "550 nm": 70, "633 nm": 73, "650 nm": 74}, "permittivity_at_633_nm": {"ε1": -18, "ε2": 24}, "dip_in_reflectance": {"wavelength_nm": 490, "reflectance_percent": 67}, "interband_ε2": {"0.5 eV": 97, "0.75 eV": 70, "1 eV": 46, "1.25 eV": 25, "1.5 eV": 31, "2 eV": 23, "3 eV": 12, "5 eV": 2.3}, "plasmonic_quality_−ε1/ε2_at_633_nm": 0.76, "colour_CIELAB": {"L*": 87, "a*": 2, "b*": 1, "C*": 2}, "sunlight_absorbed_by_an_opaque_piece_percent": 27, "daylight_through_a_10_nm_film_percent": 18, "width_of_hyperbolic_range_eV": 0.0, "absorption_of_a_small_sphere_in_water_um2_per_um3": {"400 to 700 nm": 12, "700 to 1350 nm": 3.3}, "mean_interband_ε2_from_800_to_2500_nm": 50}, "ground_state": {"method": "r²SCAN", "program": "dft", "energy_above_hull_meV_per_atom": 3, "magnetic_order": "none"}, "notes_on_the_results": {"notes": ["The free electrons' plasma energy is 5.08 eV (4.9 across c and 5.4 along c). With the transitions between bands, the lowest plasmon lies at 11.66 eV, where the mean ε₁ rises through zero and ε₂, with the free electrons' part, is 0.41.", "Up to 8 eV, the mean ε₂ of the transitions between bands has a local peak of 37 at 1.7 eV. It is already over 1 at 0.3 eV, the lowest energy that is looked at, so no onset is given. A clear window, in which it stays under 1 just above the plasmon, is looked for only where the plasmon lies under 5 eV.", "At 633 nm, depending on the polarisation, it reflects 74% across c and 72% along c, a contrast of 2 points.", "The absorption of a small sphere of it in water has no strong, clear peak between 0.5 and 5 eV, but rises to 172 μm² per μm³ by 5 eV. The sphere's plasmon needs ε₁ near −3.5 and a small ε₂.", "From 1.27 eV to 1.60 eV, ε₁ is negative for one polarisation and positive for another. But to count as hyperbolic it has to be larger in size than ε₂ in both, and no such range is 0.05 eV wide. Within that stretch it comes nearest at 1.40 eV, where ε is 6.3 + 33i across c and −40 + 20i along c."]}, "run_times": {"this_property": ["r²SCAN single point with independent-particle optics (9 atoms, 351 k-points, 59 empty bands): 25 min on 4 vCPUs (AMD EPYC)."]}}